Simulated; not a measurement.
{"material": "amorphous Si₆₁B₃₂Zn₇ oxide", "nominal_atomic_percent": {"B": 11.55, "O": 63.9, "Si": 22.02, "Zn": 2.53}, "how_its_cells_were_made": "The learned potential PET-MAD-S 1.6 cooled 6 melts of about 101 atoms (starting temperature 4000 to 4500 K) at 110 to 120 K/ps, with its pressure corrected to DFT's, to 45% of their starting temperature, and then to 300 K in a few ps. VASP, in r²SCAN+rVV10 without spin, then relaxed each glass's atoms and volume at 0 K. Springs kept the hot anions from pairing. So fast a quench leaves more disorder than a real glass has, and the composition may really crystallise or unmix.", "cell": "Number 6 of 6. One cell's values scatter about the glass's.", "atoms_in_the_cell": {"B": 12, "O": 64, "Si": 22, "Zn": 2}, "structure": {"method": "A learned potential's quench, last relaxed in r²SCAN+rVV10 by our DFT code.", "cubic_cell_side_angstrom": 11.137, "positions_angstrom": {"B": [[8.88, 10.69, 9.72], [0.0, 8.49, 6.55], [7.42, 7.94, 0.81], [4.12, 10.44, 1.19], [7.65, 9.79, 2.58], [3.44, 4.12, 0.28], [7.53, 1.06, 6.88], [5.99, 10.46, 4.43], [2.7, 7.6, 9.96], [5.15, 6.04, 3.14], [8.26, 1.01, 2.19], [10.1, 5.68, 2.48]], "O": [[3.58, 7.39, 11.07], [4.81, 0.49, 1.26], [8.52, 7.83, 0.02], [3.26, 6.22, 6.44], [5.21, 0.28, 3.86], [2.7, 3.73, 10.39], [1.39, 10.95, 8.45], [10.09, 3.51, 7.01], [3.22, 9.99, 6.92], [10.45, 0.9, 6.78], [8.46, 2.69, 8.88], [7.89, 4.86, 7.4], [2.96, 4.22, 1.6], [10.62, 4.39, 2.51], [10.2, 11.0, 9.59], [2.77, 10.4, 1.06], [4.8, 4.41, 0.15], [1.33, 7.3, 10.25], [8.12, 11.1, 6.29], [10.78, 2.53, 4.24], [6.38, 5.52, 3.0], [11.04, 7.45, 5.65], [0.84, 9.06, 3.88], [8.41, 9.52, 9.23], [7.01, 1.55, 2.4], [8.8, 5.88, 2.13], [7.82, 2.32, 6.4], [0.43, 10.96, 2.14], [5.48, 5.62, 7.89], [1.06, 0.84, 10.92], [5.63, 10.03, 5.68], [4.54, 6.91, 2.3], [7.53, 7.16, 8.66], [1.15, 8.46, 7.36], [8.38, 10.79, 2.0], [9.37, 1.83, 2.17], [2.25, 1.71, 1.88], [10.79, 5.28, 10.91], [7.1, 9.95, 3.84], [1.37, 0.57, 4.46], [4.93, 8.08, 7.31], [0.35, 2.15, 8.82], [6.25, 2.43, 10.3], [4.84, 9.31, 1.31], [10.07, 10.78, 4.43], [7.0, 4.93, 9.89], [8.02, 0.48, 10.27], [10.78, 6.77, 3.01], [1.92, 6.64, 4.21], [6.77, 0.93, 8.02], [10.1, 7.4, 9.2], [4.61, 2.59, 2.8], [10.22, 9.46, 6.67], [7.48, 8.57, 2.02], [0.51, 5.38, 8.56], [3.17, 6.64, 8.85], [6.24, 7.39, 0.36], [8.35, 3.77, 3.54], [1.29, 2.53, 6.29], [7.23, 3.95, 1.11], [2.84, 8.95, 9.38], [3.83, 8.29, 4.95], [4.47, 5.73, 4.29], [2.28, 3.11, 3.99]], "Si": [[0.54, 7.48, 4.12], [0.39, 10.62, 3.71], [8.64, 7.95, 9.55], [7.32, 1.64, 9.4], [9.69, 10.85, 6.01], [4.75, 7.73, 0.92], [7.65, 4.76, 2.43], [1.63, 0.4, 1.21], [6.28, 3.94, 10.94], [6.99, 5.67, 8.48], [8.54, 3.39, 7.4], [3.37, 6.74, 4.87], [0.45, 0.63, 9.47], [4.29, 6.66, 7.72], [9.78, 3.11, 3.1], [3.03, 2.95, 2.56], [4.41, 9.16, 6.21], [11.13, 2.31, 7.22], [0.09, 6.37, 9.82], [5.44, 1.23, 2.56], [1.17, 2.18, 4.7], [2.17, 9.6, 8.1]], "Zn": [[0.89, 4.01, 10.21], [1.6, 6.34, 7.48]]}}, "density": {"method": "The volume that VASP's r²SCAN+rVV10 gave after the learned potential's quench.", "known_error": "It was 4% from the measured density (root mean square) in 45 oxide glasses and dense films.", "g_per_cm3": 2.29}, "thermal_conductivity": {"method": "Calculated by the harmonic theory of Allen and Feldman, in r²SCAN+rVV10 without spin, by our plane-wave PAW DFT code. That relaxed the cell's atoms again at its volume, to 0.003 eV/Å, and found its force constants by perturbation theory, at 500 eV and Γ. They were interpolated to 4×4×4 wavevectors, with the long-ranged forces of the Born charges. A mode's diffusivity sums its couplings to the others by the heat flux, and we gave that sum's delta function a Gaussian's standard deviation of 1.6 meV, which is four spacings of the lower half of the modes. The modes have Bose–Einstein statistics, and the structure is frozen at every temperature. Anharmonicity, the long free paths of sound waves, any electrons' heat and a film's interfaces are left out.", "known_error": "It usually reads low, and it failed its check on films. For about 55 bulk oxide glasses at room temperature, it gave a median 0.8 of the measured value, and 0.65 to 1.1 for eight in ten. About a quarter of those were measured as diffusivities, which we multiplied by our own heat capacities. For 19 oxide and nitride films the median was 0.8 too, but that range was 0.5 to 1.6, and it predicted the changes between one laboratory's films no better than assuming none. In–Zn and In–Ga–Zn oxides read 0.45 to 0.75, and no oxide of Hf or Zr could be checked. Other temperatures are nearly unchecked, and the cold values can be much lower still, as Si₃N₄'s was at 100 K.", "at_300_k_w_per_m_k": 0.7, "along_x_y_and_z_at_300_k_w_per_m_k": [0.743, 0.68, 0.675], "by_temperature_w_per_m_k": {"100 K": 0.347, "150 K": 0.479, "200 K": 0.574, "250 K": 0.645, "300 K": 0.7, "400 K": 0.777, "500 K": 0.829, "600 K": 0.864}}, "dielectric_response": {"method": "Perturbation theory in r²SCAN+rVV10 by our DFT code, on a shifted 2×2×2 mesh, with the ions' part from the harmonic modes at Γ. One soft mode can dominate that part in a cell.", "known_error": "These weren't themselves checked against measurements. In 356 oxide cells both constants were a median 2% above those of a method in VASP, whose static constant erred by about 25% against measured oxides. That one was 1.6 to 1.8 times too high for five of nine films with much La or Zr, and only 0.4 to 0.6 of the four highest measured constants, those of Nb₂O₅, SrTa₂O₆, LaLuO₃ and a bismuth borate.", "electronic_dielectric_constant": 2.22, "static_dielectric_constant": 4.23, "mean_born_charges_e": {"B": 2.28, "O": -1.58, "Si": 3.19, "Zn": 1.88}}, "run_times": ["r²SCAN+rVV10 relaxation, perturbation theory with a field and Allen–Feldman sums in our DFT code (100 atoms): 415 s on 16 vCPUs (AMD EPYC)."]}